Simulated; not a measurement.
{"formula": "YScO2Se", "space_group": "P2_1/m", "property": "electronic permittivity and Born charges", "method": {"name": "HSE06 perturbation theory, with the ions held, on the structure from r²SCAN", "program": "dft", "known_error": "In our tests of HSE06 on 19 crystals without moments, the electronic permittivity was typically 2% from the measured one, and at worst 35% too low."}, "notes": ["The indices and the reflectance, at normal incidence, hold well below the gap and above the vibrations, and the polarisability is by Clausius and Mossotti's relation. A single permittivity is a mean over directions, and the single index and the reflectance follow from the mean electronic permittivity. The principal indices are listed lowest first, and the birefringence is their spread.", "Tensors have x along a and y in the plane of a and b, and a Born tensor is that of the atom at its site's listed position, with a row for each direction of the field. An element's sites are numbered in the structure's order.", "The structure's stability wasn't tested in HSE06.", "The remaining notes are on the crystal's structure and ground state.", "The gap in r²SCAN is typically 20 to 30% too narrow, by our tests."], "values": {"electronic_permittivity": 5.03, "refractive_index": 2.24, "principal_refractive_indices": [2.17, 2.234, 2.325], "birefringence": 0.155, "reflectance_below_the_gap": 0.147, "electronic_polarisability_Å3_per_formula_unit": 11.8, "electronic_permittivity_tensor": [[4.77, 0, -0.19], [0, 4.99, 0], [-0.19, 0, 5.35]], "born_charges_e": [{"site": "Y", "mean": 3.8, "tensor": [[3.73, 0, -0.05], [0, 3.82, 0], [0.03, 0, 3.85]]}, {"site": "Sc", "mean": 3.87, "tensor": [[3.41, 0, -0.22], [0, 3.85, 0], [-0.32, 0, 4.35]]}, {"site": "O1", "mean": -2.59, "tensor": [[-2.5, 0, 0.29], [0, -2.88, 0], [0.37, 0, -2.4]]}, {"site": "O2", "mean": -2.83, "tensor": [[-2.56, 0, -0.09], [0, -2.82, 0], [-0.12, 0, -3.1]]}, {"site": "Se", "mean": -2.25, "tensor": [[-2.09, 0, 0.08], [0, -1.97, 0], [0.05, 0, -2.7]]}]}, "structure": {"cell": {"a": 6.378, "b": 3.935, "c": 7.322, "beta": 110.66}, "sites": [["Y", "2e", 0.1879, 0.25, 0.4343], ["Sc", "2e", 0.1562, 0.25, 0.9269], ["O", "2e", 0.9691, 0.25, 0.1038], ["O", "2e", 0.9861, 0.25, 0.6333], ["Se", "2e", 0.5328, 0.25, 0.2551]], "relaxed_in": "r²SCAN", "starting_structure": "a calculated one from the Alexandria database"}, "ground_state": {"method": "r²SCAN", "program": "dft", "energy_above_hull_meV_per_atom": 5, "magnetic_order": "none"}, "run_times": {"this_property": ["HSE06 single point (10 atoms, 18 k-points): 10 s on 16 vCPUs (AMD EPYC).", "HSE06 DFPT permittivity and Born charges with their ground state (10 atoms, 18 k-points, further k-points of its own for the field's response): 76 s on 16 vCPUs (AMD EPYC).", "Together these used 23 vCPU-minutes."]}}